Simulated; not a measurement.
{"formula": "PbZrO3", "space_group": "Amm2", "property": "second-order optical susceptibility", "method": {"name": "r²SCAN perturbation theory to third order, for the electrons at low frequency with the ions held", "program": "The DFT code, with our own scripts for the figures over directions", "known_error": "In our tests on 17 crystals with gaps over 1.5 eV in r²SCAN, a main entry was typically 15% from the one measured with infrared light and at worst 3 times it, in NaNO₂, and small entries were far rougher."}, "notes": ["The response has local fields but no excitons, and keeps r²SCAN's own gap, which is about 3.1 eV on its k-mesh, though a mesh can miss the band edges.", "d is half of χ⁽²⁾, in Voigt's notation with x, y and z along a, b and c. Symmetry, and Kleinman's at low frequency, gives the entries that aren't listed, and all change sign in the inverted crystal.", "A powder's d is Kurtz and Perry's root mean square over orientations, which ignores phase matching. The largest d is a size, without its sign.", "A direction in square brackets is a lattice vector's.", "Where a cation has a lone pair, as Pb, Bi and Sn can, r²SCAN can greatly overstate the polar distortion, as it did in PbTiO₃ and Sn₂P₂S₆.", "The tests that give the known error had no compound of Pb.", "The values leave out spin–orbit coupling.", "The remaining notes are on the crystal's structure and ground state.", "A real form can lie above another if it is made at high pressure or temperature. DFT can also misrank two forms, as r²SCAN puts rutile above anatase, and hcp Co above bcc.", "The gap in r²SCAN is typically 20 to 30% too narrow, by our tests.", "With spin–orbit coupling a gap in r²SCAN is usually too narrow, so it needn't be nearer the real one than the gap without."], "caution": "Some of these results are doubtful; see the notes after them.", "values": {"powder_d_pm_per_V": 3.77, "largest_d_with_pump_and_harmonic_polarised_alike_pm_per_V": 6.28, "light_polarised_for_that_d": "along [101]", "d_pm_per_V": {"d33": -5.71, "d31": -3.88, "d32": 0.89}, "refractive_indices_for_light_polarised": {"along a": 2.377, "along b": 2.355, "along c": 2.293}, "miller_ratio_pm_per_V": 0.042}, "measured": ["Measured on PbZrO3 (Pbam): refractive index 2.18 (at 589 nm, middle principal value).", "Measured on PbZrO3 (Pbam): refractive index 2.16 (at 589 nm, least principal value).", "Measured on PbZrO3 (Pbam): refractive index 2.2 (at 589 nm, greatest principal value)."], "structure": {"cell": {"a": 4.134, "b": 5.894, "c": 6.024}, "sites": [["Pb", "2a", 0, 0, 0], ["Zr", "2b", 0.5, 0, 0.4408], ["O", "2a", 0, 0, 0.3889], ["O", "4e", 0.5, 0.2342, 0.1517]], "relaxed_in": "r²SCAN", "starting_structure": "a calculated one from the Materials Project"}, "ground_state": {"method": "r²SCAN", "program": "dft", "energy_above_hull_meV_per_atom": 41, "magnetic_order": "none"}, "notes_on_the_results": {"notes": ["Miller's ratio is the powder's d over the cube of the mean linear susceptibility. The run bounds its own numerical error at 0.01 pm/V in an entry of d.", "A vibration at Γ is imaginary, at 79i cm⁻¹, so in r²SCAN the crystal would distort, unless zero-point motion or heat holds it. The values are for the structure as it stands.", "The remaining notes are on the crystal's structure and ground state.", "Another structure of this formula, a measured one (COD 2003071) in space group Pbam, lies 7 meV per atom below the crystal."]}, "run_times": {"this_property": ["r²SCAN DFPT Raman tensors and χ⁽²⁾ with their ground state (5 atoms, 4×4×4 k-mesh, 10×10×10 k-mesh for the field's response in a reduced basis): 2.4 min on 16 vCPUs (AMD EPYC)."]}}